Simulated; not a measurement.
{"formula": "Ag3NiF7", "space_group": "C2/m", "property": "Bader charges", "method": {"name": "r²SCAN+U (U = 2.4 eV on Ni), with Bader's analysis of the density", "program": "our DFT code", "known_error": "In our tests on over 100 crystals, our DFT code's and VASP's mean charges of an element differed by 0.01 e in the median, and by about 0.3 e at most, in perchlorates, where our DFT code's match a calculation with all the electrons."}, "notes": ["Sites are numbered by element in the order of the structure's list, and are given only where an element's atoms differ by 0.05 e or more.", "A Bader charge is not an oxidation state: in a salt it's usually smaller, and in an alloy it also counts how the atoms share the space.", "Our own script averages the atoms' charges, and gives any maximum of the density on a bond between two like atoms of a non-metal or metalloid to those atoms.", "The remaining notes are on the crystal's structure and ground state.", "r²SCAN+U can choose the wrong magnetic order, or give one to a crystal that really has none."], "caution": "The crystal's structure or ground state is in some doubt; see the notes after the results.", "values": {"mean_charges_e": {"Ag": 1.1, "Ni": 1.53, "F": -0.69}, "charges_of_unlike_sites_e": {"Ag1": 1.24, "Ag2": 1.02}, "mean_basin_volumes_Å3": {"Ag": 16.3, "Ni": 8.4, "F": 12.9}}, "structure": {"cell": {"a": 7.875, "b": 6.911, "c": 6.232, "beta": 119.62}, "sites": [["Ag", "2a", 0, 0, 0], ["Ag", "4h", 0, 0.3045, 0.5], ["Ni", "2b", 0, 0.5, 0], ["F", "2c", 0, 0, 0.5], ["F", "4i", 0.2868, 0, 0.0803], ["F", "8j", 0.1112, 0.2891, 0.2467]], "relaxed_in": "r²SCAN+U (U = 2.4 eV on Ni)", "starting_structure": "a calculated one from the Alexandria database"}, "ground_state": {"method": "r²SCAN+U", "program": "our DFT code", "energy_above_hull_meV_per_atom": 56, "magnetic_order": "antiferromagnetic"}, "notes_on_the_results": {"notes": ["The remaining notes are on the crystal's structure and ground state.", "The crystal has moments on Ag, which has no U, and in our tests on such compounds so narrow a gap in r²SCAN+U was typically a seventh of HSE06's."]}, "run_times": {"this_property": ["Our DFT code, r²SCAN+U single point with Bader charges (44 atoms, 168 k-points, spin-polarised): 4.9 min on 16 vCPUs (AMD EPYC)."]}}